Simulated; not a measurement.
{"formula": "LaGaSe2", "space_group": "Pm", "property": "refractive index and optical absorption", "method": {"name": "r²SCAN+rVV10 by independent particles, moved to HSE06's gap, without excitons, local fields, phonons or spin–orbit coupling", "program": "dft", "known_error": "In our tests on 54 crystals with direct gaps over 1.2 eV, it missed the refractive index measured below the gap by 3% on average, while Abbe numbers were about a quarter too high, and absorption near the edge was often only half the measured."}, "notes": ["r²SCAN+rVV10 misplaces the f levels of La, so the transitions from or to them are unreliable.", "Coordinates of k are in the reciprocal axes of the conventional cell."], "caution": "Some of these results are doubtful; see the notes after them.", "structure": {"cell": {"a": 4.212, "b": 4.24, "c": 5.866, "beta": 110.11}, "sites": [["La", "1a", 0, 0, 0], ["Ga", "1b", 0.3267, 0.5, 0.4151], ["Se", "1a", 0.7149, 0, 0.4231], ["Se", "1b", 0.4369, 0.5, 0.8574]], "relaxed_in": "r²SCAN+rVV10", "starting_structure": "a calculated one from the Alexandria database"}, "values": {"refractive_index_at_long_wavelengths": 3.34, "electronic_permittivity": 11.2, "refractive_index_at_589_nm": 4.31, "refractive_index_at_589_nm_by_polarisation": {"at 4° from c": 4.01, "nearly perpendicular to the bc plane": 4.18, "along b": 4.75}, "birefringence_at_long_wavelengths": 0.336, "birefringence_at_589_nm": 0.746, "abbe_number": null, "onset_of_direct_absorption_at_1_per_μm_eV": 1.72, "onset_above_band_gap_eV": 0.78, "onset_of_direct_absorption_at_10_per_μm_eV": 1.98, "direct_absorption_at_589_nm_per_μm": 13, "efficiency_of_an_ideal_solar_cell_0.5_μm_thick_by_direct_absorption_percent": 12.7}, "ground_state": {"method": "r²SCAN+rVV10", "program": "dft", "energy_above_hull_meV_per_atom": 28, "magnetic_order": "none"}, "notes_on_the_results": {"notes": ["Every transition is moved up by 0.25 eV, which makes the least direct gap 1.72 eV, as in HSE06. The band gap in HSE06 is 0.95 eV, and without phonons nothing is absorbed between the two.", "The transition across r²SCAN+rVV10's least direct gap, at the zone-boundary point k = (0, 0.5, 0.5), is allowed: its Kane energy 2|p|²/m is 1.16 eV, as a mean over polarisations.", "Some polarisation reaches 1 per μm at 1.72 eV, and at 1.81 eV all of them do, a spread of 0.09 eV. The first polarisation lies along b and the last at 22° from c, 90° apart.", "Up to 9 eV, the mean ε₂, smoothed by 0.1 eV, has peaks of 17 at 2.6 eV and 13 at 4.5 eV.", "Light of 589 nm lies above the direct gap, so the index there is the real part of a complex one, which we haven't tested and which can change fast with the wavelength. The mean index rises by 0.1763 from 656 to 486 nm, for an Abbe number of 18.8, which doesn't count, since the crystal absorbs at or near those wavelengths.", "Sunlight (AM1.5G) offers 51.1 mA/cm² above the band gap of 0.95 eV, of which a film 500 nm thick on a mirror, with no reflection at its front, absorbs 21.7 by direct transitions. With only the radiative loss of a perfect absorber with that gap, a film's efficiency would be 12.7%. With so indirect a gap a real film also absorbs with a phonon's help, as silicon does, and could be far more efficient.", "The onsets share the error of HSE06's gap. In our tests on 27 semiconductors to which it gave under 1 eV, HSE06 missed the measured gap by 0.2 eV on average.", "The remaining notes are on the crystal's structure and ground state.", "At its size, the gap in r²SCAN+rVV10 is typically 20 to 40% too narrow, by our tests, and can be under half the real one."]}, "run_times": {"this_property": ["HSE06 single point with band energies (4 atoms, 160 k-points, bands at 7 k-points): 18 s on 16 vCPUs (AMD EPYC).", "r²SCAN+rVV10 single point with independent-particle optics (4 atoms, 350 k-points, 175-point k-mesh for the optics, 59 bands, k·p interpolation between the k-points): 42 s on 4 vCPUs (AMD EPYC).", "r²SCAN+rVV10 single point with independent-particle optics (4 atoms, 350 k-points, 1 k-point for the optics, 19 empty bands): 29 s on 4 vCPUs (AMD EPYC).", "Together these used 9.5 vCPU-minutes."]}}